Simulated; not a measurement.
{"formula": "NbRuP", "space_group": "Pnma", "property": "dilute substitutional solute", "of": {"solute": "Bi"}, "method": {"name": "r²SCAN supercell, relaxed in a fixed cell and corrected for its strain", "program": "dft", "known_error": "In pure non-magnetic metals, plain r²SCAN missed 22 measured heats of solution by 0.13 eV on average and up to 0.5, 32 changes of volume by 0.6 Å³ and up to 3.8, with transition metals' the worst, and 18 bindings with a vacancy by 0.07 eV and up to 0.2, and all three heats at saturation were 0.3 to 0.7 eV too high; no compound was checked."}, "notes": ["One atom of Bi took the place of one of P or Nb or Ru in a supercell of 48 atoms that repeats every 9.6 Å, and the atoms were relaxed in the fixed cell. Each of three unlike sites was calculated."], "values": {"replaces": "P", "heat_of_solution_from_its_element_eV": 2.79, "chemical_potential_of_the_replaced_atom_for_that_heat_from_its_element_eV": -2.17, "heat_of_solution_at_saturation_eV": 2.79, "change_of_volume_Å3_per_solute_atom": 15.1}, "structure": {"cell": {"a": 6.344, "b": 3.718, "c": 7.166}, "sites": [["Nb", "4c", 0.0241, 0.25, 0.172], ["Ru", "4c", 0.1449, 0.25, 0.5625], ["P", "4c", 0.27, 0.25, 0.8758]], "relaxed_in": "r²SCAN", "starting_structure": "a calculated one from the Materials Project"}, "ground_state": {"method": "r²SCAN", "program": "dft", "energy_above_hull_meV_per_atom": 0, "magnetic_order": "none"}, "notes_on_the_results": {"notes": ["Its heat of solution on P is 2.79 eV, counted from rhombohedral Bi (space group R-3m). That is for the growth of the host that favours the solute most, with a chemical potential, counted from the element at 0 K, of −2.17 eV for P, in equilibrium with solid NbRu (structure by analogy). The heat would be 3.31 eV on Nb and 6.01 eV on Ru, in the growth that favours each. So those differences needn't be site preferences. The Bi prefers the site of P to that of Nb by 1.73 eV where the host is grown poorest in P, the site of Nb to that of P by 0.64 eV where it is poorest in Nb, and the site of P to that of Nb by 0.86 eV where it is poorest in Ru. None of the compounds of Bi that were calculated would form first in that growth, so the heat at saturation is the same. The higher the heat at saturation, the less dissolves.", "With the Bi on P, relaxing moves the nearest atoms: 4 Ru by 0.11 to 0.21 Å outwards; 5 Nb by 0.15 Å outwards on average. The Bi ends 0.09 Å off the site, and as nearest neighbours has 4 Ru at 2.54 to 2.62 Å and 5 Nb at 2.76 to 2.85 Å. By the cell's stress and the host's bulk modulus, each atom of Bi would swell the crystal by 15.1 Å³, or 108% of a mean atom's volume. For the fixed cell's strain, 0.18 eV has been taken off its energy there. For a large misfit, larger cells changed the heats by up to 0.2 eV in our three tests, and may change them by more. This state has no moments, and no run started with one on the solute.", "On Nb the Bi would change the volume by +10.5 Å³, and has 5 P at 2.78 to 2.83 Å, 6 Ru at 2.83 to 3.05 Å and 2 Nb at 3.13 Å. On Ru it would change the volume by +14.6 Å³, and has 4 P at 2.69 to 2.81 Å, 2 Ru at 2.80 Å and 6 Nb at 2.84 to 3.07 Å.", "No site between the atoms was calculated. Each cell was relaxed again after the Bi had been pushed 0.3 Å off its place, so that no symmetry could hold it. That gained no more than 0.02 eV. A lower form may still have been missed. Zero-point motion and the entropy of vibrations are left out."]}, "run_times": {"this_property": ["Choice of a supercell: 2 s on 16 vCPUs (AMD EPYC).", "r²SCAN single point, 9 runs: from 11 s (12 atoms, 864 k-points) to 99 s (48 atoms, 6×6×6 k-mesh) on 16 vCPUs (AMD EPYC), summing to 7.8 min.", "r²SCAN relaxation in a fixed cell, 9 runs (48 atoms, 3×3×3 k-mesh): from 30 s (5 steps) to 55 s (6 steps) on 16 vCPUs (AMD EPYC), summing to 6.4 min.", "Together these used 3.8 vCPU-hours.", "Its runs, timed or not, include those on the perfect crystal, but not any shared ones behind its elements' energies and its competing phases."]}}